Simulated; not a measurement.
{"formula": "La2Ni4GaAs3", "space_group": "P-4m2", "property": "band gap", "method": {"name": "HSE06, without phonons or spin–orbit coupling", "program": "dft", "known_error": "In our tests HSE06 closed several narrow gaps, of up to 0.3 eV, and an optical one of 0.75 eV. A zero can also be false where the real crystal has a lower symmetry."}, "structure": {"cell": {"a": 4.173, "c": 9.714}, "sites": [["La", "2g", 0, 0.5, 0.245], ["Ni", "1a", 0, 0, 0], ["Ni", "1b", 0.5, 0.5, 0], ["Ni", "2g", 0, 0.5, 0.6242], ["Ga", "1c", 0.5, 0.5, 0.5], ["As", "1d", 0, 0, 0.5], ["As", "2g", 0, 0.5, 0.8719]], "relaxed_in": "r²SCAN", "starting_structure": "a calculated one from the Alexandria database"}, "values": {"band_gap_eV": 0.0}, "ground_state": {"method": "r²SCAN", "program": "dft", "energy_above_hull_meV_per_atom": 50, "band_gap_eV": 0.0, "magnetic_order": "none"}, "run_times": {"this_property": ["HSE06 single point with band energies (10 atoms, 147 k-points, bands at 10 k-points): 56 s on 16 vCPUs (AMD EPYC)."]}}